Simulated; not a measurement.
{"fragment": "CH3CH2CH3", "formula": "C3H8", "face": "IrAl(110)", "about": "Part of a network of reactions for the thermal atomic layer deposition of IrAl on itself. The slab was cut from the crystal at rev-vdW-DF2's lattice (a = 3.006 Å), and is 6.5 Å thick, with its lowest 50% of atoms held and Al and Ir outermost. In rev-vdW-DF2 it had the lowest surface energy, by only 1 to 3%, of 8 endings of 5 low-index faces that aren't polar, each in its smallest cell, at chemical potentials midway between those of the film's equilibria with its two neighbouring solids. In rev-vdW-DF2's tests of this slab with Cl, CO and an adatom, a finer k-mesh than the energies' moved an energy of adsorption by up to 0.04 eV (2.2%), a wider cell (where the site was the same) by 0.02 eV (1.0%), and more held layers by 0.08 eV (4.1%), where the percentages are of those energies' mean size.", "method": "Plane-wave PAW DFT. rev-vdW-DF2 made the structures and vibrations, from starts that learned potentials proposed, and r²SCAN+rVV10, optB88-vdW and RPBE are single points on those structures. optB88-vdW is close kin to rev-vdW-DF2, so their agreement shows little, and RPBE has no dispersion, so it binds large fragments too weakly. A star marks what is adsorbed. Each fragment is alone in its cell on a clean face, where a film that grows is crowded and rough. Energies are electronic, with no zero-point energy unless they say so. The slab is Al32Ir32, with its lowest 32 atoms held, in a cell of 1.02 nm² by 25 Å, with a dipole correction. Its k-mesh is 2×2 shifted for structures and 3×3 for energies, which are extrapolated from a Gaussian smearing of 0.2 eV. Each energy had a search for lower electronic states. rev-vdW-DF2's also tested for a magnet, and the other methods have spin only where it found one. Free molecules and solids were relaxed in rev-vdW-DF2 too, in cells and meshes of their own, and each method has one cutoff for them and the slab. Atoms count as bonded within 1.22 times the sum of their covalent radii plus 0.1 Å, and hollows of different stacking aren't told apart. Wavenumbers are with the slab held still, so by the reduced mass the stretch of a bond to one of its atoms is too low, by up to about half where that atom is much the lighter.", "search": "The learned potential PET-MAD relaxed 112 starts, which were made by docking it at random sites. It then tried 64 changes to the lowest. Another learned potential relaxed 144 more starts. DFT relaxed 5 of the proposed structures.", "known_errors": ["Against 9 binding energies of H, O and small molecules on Ru, Rh and Ir, derived from measurements, the mean absolute error was 0.33 eV (29% of the mean size) in rev-vdW-DF2, 0.49 (43%) in r²SCAN+rVV10, 0.33 (29%) in optB88-vdW and 0.29 (25%) in RPBE. In rev-vdW-DF2, all of them were too strong. RPBE's error is mostly that of NH₃ and two alkanes, which it binds too weakly or not at all. In rev-vdW-DF2, 7 differences between them of over 0.2 eV (0.61 on average) were 25% off, and 100% had the right sign. So rev-vdW-DF2 missed our pass mark (0.2 eV and 25%, with differences under 50% off and 85% right in sign). Trends between faces are barely tested. No measured case had a halogen, a precursor or a large ligand, or was on Mo or a compound.", "A random 75 early fragments were searched again, about three times as hard and from another seed. In rev-vdW-DF2 that found a state over 0.1 eV lower (3% of a mean formation energy) in 6 of them, by at most 0.8 eV. The larger ones among them had had about 50 to 65 starts on PET-MAD, where later ones have 112."], "adsorption_energy_eV": {"reaction": "CH3CH2CH3(g) → CH3CH2CH3*", "rev-vdW-DF2": -0.36, "r²SCAN+rVV10": -0.44, "optB88-vdW": -0.41, "RPBE": 0.21, "range": "0.65 eV, 183% of their mean size (0.08 eV without RPBE)", "signs": "differ, but only by RPBE's"}, "formation_energy_eV": {"reaction": "3 CH4(g) → CH3CH2CH3* + 2 H2(g)", "rev-vdW-DF2": 0.97, "r²SCAN+rVV10": 1.07, "optB88-vdW": 0.93, "RPBE": 1.81, "range": "0.88 eV, 74% of their mean size (0.14 eV without RPBE)", "signs": "agree"}, "desorption": {"about": "Whole, by detailed balance with an ideal gas, assuming that every collision sticks with no barrier, on 15 sites a nm². It may react sooner. The adsorbate's atoms vibrate harmonically on a rigid slab, with imaginary modes and those under 50 cm⁻¹ raised to that, which understates the entropy of what is loosely bound.", "°C": [200, 300, 400], "rev-vdW-DF2_zero_point_change_on_adsorbing_eV": -0.02, "free_energy_of_adsorption_at_10_Pa_eV": {"rev-vdW-DF2": [0.72, 0.93, 1.15], "r²SCAN+rVV10": [0.64, 0.86, 1.07], "optB88-vdW": [0.66, 0.88, 1.1]}, "log10_rate_constant_per_s": {"rev-vdW-DF2": [11.7, 12.3, 12.6], "r²SCAN+rVV10": [10.9, 11.6, 12.0], "optB88-vdW": [11.2, 11.8, 12.2], "range": [0.8, 0.7, 0.6]}, "unbound_at_this_structure_or_too_weakly_bound_for_a_rate_in": ["RPBE"]}, "in_rev-vdW-DF2": {"bonded": "no bond to the slab", "bonds_to_the_slab_Å": "none, and the nearest contact is 2.17 Å", "own_bonds_Å": {"C1–C5": 1.52, "C5–C8": 1.52}, "bader_charge_e": -0.0, "bader_charges_e": {"C1": 0.02, "C5": 0.04, "C8": 0.02}, "work_function_eV": {"clean": 5.22, "with_it": 4.84}, "largest_move_of_a_slab_atom_Å": 0.04, "wavenumbers_cm-1": "28 34 51 75 109 151 231 281 368 716 863 872 904 1049 1136 1155 1206 1308 1345 1349 1367 1425 1436 1444 1449 2450 2917 2919 2942 2978 2984 2993 2994", "structure_Å": "C1 0.00 0.00 3.51; H2 -0.06 -0.06 4.61; H3 -0.10 -1.02 3.11; H4 -0.87 0.58 3.17; C5 1.30 0.66 3.08; H6 2.17 0.06 3.40; H7 1.35 0.62 1.94; C8 1.45 2.10 3.52; H9 2.36 2.56 3.12; H10 1.48 2.18 4.62; H11 0.59 2.71 3.17"}, "run_times": ["a search for a fragment's poses with the learned potential PET-MAD (75 atoms): 230 s on 16 vCPUs (AMD EPYC).", "relaxations with a learned potential, and not DFT (75 atoms): 22 s on one shared H100.", "rev-vdW-DF2 relaxation of a slab, 6 runs (64 to 75 atoms): 18 to 369 s each on 16 vCPUs (AMD EPYC).", "rev-vdW-DF2 single point on a slab, with a search for lower electronic states, 3 runs (64 to 75 atoms): 13 to 242 s each on 16 vCPUs (AMD EPYC).", "r²SCAN+rVV10 single point on a slab, with a search for lower electronic states, 2 runs (64 to 75 atoms): 79 to 245 s each on 16 vCPUs (AMD EPYC).", "optB88-vdW single point on a slab, with a search for lower electronic states, 2 runs (64 to 75 atoms): 30 to 95 s each on 16 vCPUs (AMD EPYC, Intel Xeon).", "RPBE single point on a slab, with a search for lower electronic states, 2 runs (64 to 75 atoms): 19 to 378 s each on 16 vCPUs (AMD EPYC, Intel Xeon).", "rev-vdW-DF2 force constants of an adsorbate by finite differences in the DFT code, 2 runs (75 atoms): 276 to 1,040 s each on 16 vCPUs (AMD EPYC, Intel Xeon)."]}